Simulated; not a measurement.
{"material": "5 layers of WS₂, stacked as AbA BcB CaC BcB CaC", "series": ["5 layers of WS₂: the stacking changes"], "method": "Plane-wave PAW DFT in VASP, with static nuclei and a dipole correction, for a free-standing stack. It's relaxed in r²SCAN+rVV10 at 380 eV and 12×12 k-points, and again in each of rev-vdW-DF2, optB86b-vdW and LDA, on that method's own lattice. The lattice is the lone layer's. HSE06-D3(BJ) gives single points on the r²SCAN+rVV10 structures, at 350 eV and 6×6 k-points. Levels are generalised Kohn–Sham ones, on the mesh and the lines of symmetry, or for HSE06 on its mesh and at the main method's edges and valleys. Spin–orbit coupling is left out unless it's named, and starts with spin were tried in r²SCAN+rVV10. Each layer's type of structure is assumed, and it may never have been made in that form. The stacking is chosen, and keeps its threefold symmetry. It needn't be the lowest. The FFT grids are set by hand, so that compared runs share them, and VASP warns wherever one is under its accurate size.", "definitions": "A stacking's letters are its planes' sites from the bottom, with capitals for the anions and a space between layers. Two layers are parallel if the sites run the same way from the first plane of each to its second. The binding energy is against the layers alone on the same lattice, per area of one interface, and a spacing is between the facing planes of atoms. The potential's step is the electrostatic potential in the vacuum above less that below, and so is positive where the dipole points up. An electron's vacuum level is that much higher below than above. The polarisation is the dipole per area, which is ε₀ times the step. The moved electrons are those that cross the middle of a gap as the layers are put together.", "known_errors": ["Against measurements, r²SCAN+rVV10's mean absolute error, as a share of their mean, is 16% for the steps of BN's and four dichalcogenides' parallel stacks of 2 to 6 layers (chiefly Wang et al., arXiv:2108.07659, and Cao et al., arXiv:2407.20303; 14 values, mostly too low; 18% in changes between like cases, with 13 of 16 the right way; mark met); 0.3% for hexagonal layers' lattice constants, against their bulk crystals' (11 values, mostly too high; 2.2% in changes between like cases, with 53 of 53 the right way; mark met); 1.6% for the distances between layers' middles, against their bulk crystals' (13 values, mostly too high; 3.4% in changes between like cases, with 67 of 67 the right way; mark met). The marks are our own, and were set beforehand.", "r²SCAN+rVV10's steps are 10% off measured ones in bilayers and 20% in thicker stacks, for BN and dichalcogenides. It puts MoS₂'s above those of WS₂, MoSe₂ and WSe₂, where the one study of all four puts it lowest.", "The LDA has no long-range dispersion. Its binding energies in an early sample of bilayers differ from r²SCAN+rVV10's by 34% (144 cases, mostly below, and 50% at worst).", "Band edges and gaps weren't checked against measurements. These methods' gaps, HSE06's included, are usually under a free layer's quasiparticle gap."], "layers": [{"layer": "WS₂", "structure": "trigonal prismatic (H)", "r²SCAN+rVV10": {"own_lattice_constant_A": 3.173, "strain_percent": 0.0, "size_of_its_own_step_V": 0.0}}], "each_layer_against_the_one_below": ["parallel", "parallel", "parallel", "parallel"], "lattice_constant_A": {"r²SCAN+rVV10": 3.173, "rev-vdW-DF2": 3.17, "optB86b-vdW": 3.168, "LDA": 3.131}, "binding_energy_meV_per_A2": {"r²SCAN+rVV10": 22.31, "LDA": 12.1}, "spacings_from_the_bottom_A": {"r²SCAN+rVV10": [3.13, 3.12, 3.12, 3.13], "rev-vdW-DF2": [3.051, 3.05, 3.05, 3.051], "optB86b-vdW": [3.067, 3.065, 3.066, 3.068], "LDA": [2.936, 2.942, 2.944, 2.939]}, "potential's_step_mV": {"r²SCAN+rVV10": -107.9, "rev-vdW-DF2": -122.1, "optB86b-vdW": -115.0, "LDA": -159.4, "HSE06-D3(BJ)": -96.7}, "methods_agree_on_its_sign": "yes", "polarisation_pC_per_m": {"r²SCAN+rVV10": -0.955, "rev-vdW-DF2": -1.081, "optB86b-vdW": -1.018, "LDA": -1.411, "HSE06-D3(BJ)": -0.856}, "rise_of_the_mean_potential_at_the_atoms_from_each_layer_to_the_next_mV": {"r²SCAN+rVV10": [-46.5, -54.3, 54.0, -60.6], "rev-vdW-DF2": [-52.3, -60.2, 59.8, -68.5], "rev-vdW-DF2 with spin–orbit coupling": [-51.7, -59.7, 59.1, -67.9], "optB86b-vdW": [-49.6, -56.8, 56.2, -63.9], "LDA": [-66.8, -77.5, 76.7, -90.3], "HSE06": [-41.7, -48.8, 48.5, -54.3]}, "electrons_moved_up_across_each_gap_1e12_per_cm2": {"r²SCAN+rVV10": [1.64, 1.71, -1.73, 1.74]}, "gap_eV": {"r²SCAN+rVV10": 1.253, "rev-vdW-DF2": 1.077, "rev-vdW-DF2 with spin–orbit coupling": 0.947, "optB86b-vdW": 1.108, "LDA": 0.954, "HSE06": 1.653}, "valence_and_conduction_edges_against_the_vacuum_above_eV": {"r²SCAN+rVV10": [-5.349, -4.096], "rev-vdW-DF2": [-5.39, -4.313], "rev-vdW-DF2 with spin–orbit coupling": [-5.385, -4.437], "optB86b-vdW": [-5.358, -4.25], "LDA": [-5.32, -4.366], "HSE06": [-5.549, -3.896]}, "their_places": {"r²SCAN+rVV10": ["Γ, with 4%, 22%, 41%, 27% and 6% on the layers from the bottom", "K, with 100%, 0%, 0%, 0% and 0% on the layers from the bottom"], "rev-vdW-DF2 with spin–orbit coupling": ["Γ, with 3%, 22%, 42%, 27% and 6% on the layers from the bottom", "0.53 of the way from Γ to K, with 22%, 30%, 22%, 21% and 6% on the layers from the bottom"], "HSE06": ["Γ, with 4%, 23%, 41%, 27% and 6% on the layers from the bottom", "K, with 100%, 0%, 0%, 0% and 0% on the layers from the bottom"]}, "r²SCAN+rVV10_structure": {"cell_A": [[2.7482, -1.5867, 0.0], [2.7482, 1.5867, 0.0], [0.0, 0.0, 43.0]], "fractional_positions": {"S": "0.0000 0.0000 0.1727; 0.0000 0.0000 0.2455; 0.3333 0.3333 0.3183; 0.3333 0.3333 0.3911; 0.6667 0.6667 0.4636; 0.6667 0.6667 0.5364; 0.3333 0.3333 0.6089; 0.3333 0.3333 0.6817; 0.6667 0.6667 0.7545; 0.6667 0.6667 0.8273", "W": "0.3333 0.3333 0.2091; 0.6667 0.6667 0.3547; 0.0000 0.0000 0.5000; 0.6667 0.6667 0.6453; 0.0000 0.0000 0.7909"}}, "run_times": ["r²SCAN+rVV10 relaxation in VASP, 3 runs (3 atoms): 62 to 98 s each on 8 vCPUs (AMD EPYC).", "r²SCAN+rVV10 relaxation in VASP (15 atoms): 643 s on 16 vCPUs (AMD EPYC).", "r²SCAN+rVV10 single point and bands in VASP (15 atoms): 355 s on 32 vCPUs (AMD EPYC).", "rev-vdW-DF2 relaxation in VASP, 3 runs (3 to 15 atoms): 80 to 316 s each on 8 vCPUs (AMD EPYC).", "rev-vdW-DF2 single point and bands in VASP (15 atoms): 260 s on 16 vCPUs (AMD EPYC).", "rev-vdW-DF2 single point and bands with spin–orbit coupling in VASP (15 atoms): 896 s on 32 vCPUs (AMD EPYC).", "optB86b-vdW relaxation in VASP, 3 runs (3 to 15 atoms): 68 to 483 s each on 8 vCPUs (AMD EPYC).", "optB86b-vdW single point and bands in VASP (15 atoms): 186 s on 16 vCPUs (AMD EPYC).", "LDA relaxation in VASP, 3 runs (3 to 15 atoms): 35 to 531 s each on 8 vCPUs (AMD EPYC).", "LDA single point and bands in VASP (15 atoms): 228 s on 16 vCPUs (AMD EPYC).", "r²SCAN+rVV10 single points with spin in VASP (15 atoms): 1,295 s on 16 vCPUs (AMD EPYC).", "r²SCAN+rVV10 single points of the layers, together and alone, in VASP (15 atoms): 391 s on 16 vCPUs (AMD EPYC).", "HSE06-D3(BJ) single point in VASP (15 atoms): 1,259 s on 32 vCPUs (AMD EPYC)."]}